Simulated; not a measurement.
{"formula": "K4UPu3O12", "space_group": "Immm", "property": "relaxed structure and formation energy", "method": {"name": "r²SCAN", "program": "dft", "known_error": "On compounds of Pa to Cm in our tests, with or without rVV10, it missed over 50 measured formation enthalpies by 0.07 to 0.08 eV per atom and 147 volumes by 2.2% on average."}, "notes": ["A learned potential took the relaxation's first steps, and DFT finished it. No distortion of lower symmetry was looked for, except any that an order of spins or orbitals brings, so the crystal may be unstable against one.", "The hull is built from a list of measured and predicted phases of these elements, in the same method. Most of those were relaxed by a learned potential and then loosely by DFT, which in a few left the potential's cell as it was.", "In our tests the cohesive energies of Th to Cm missed by up to 1 eV per atom.", "The density takes Pu's mass number as 244.", "A label such as Pu1 counts that element's sites, in the structure's order.", "The formation energy is relative to bcc K, α-U, distorted δ-Pu (not its usual form, antiferromagnetic in r²SCAN, unlike the real metal) and O₂ molecules.", "Our list of phases has no other structure of this formula, so none was compared.", "A partly filled 5f shell has several states in r²SCAN, and a calculation can end in one that is up to 0.1 eV per atom above the lowest, with another gap and another ranking of the magnetic orders. An order of the 5f electrons can distort a crystal far more here than it really does: in our tests it strained a cubic one by 3.5%.", "The moments on plutonium are the spins alone, without the orbital moment, which opposes the spin and is usually as large or larger. The real moments on plutonium, and their order, may be quite different, or they may vanish.", "Uranium and plutonium have no stable isotopes, so this crystal is radioactive.", "r²SCAN can choose the wrong magnetic order, or give one to a crystal that really has none."], "caution": "Some of these results are doubtful; see the notes after them.", "structure": {"cell": {"a": 8.581, "b": 8.588, "c": 8.589}, "sites": [["K", "8k", 0.25, 0.25, 0.25], ["U", "2a", 0, 0, 0], ["Pu", "2b", 0, 0.5, 0.5], ["Pu", "2c", 0.5, 0.5, 0], ["Pu", "2d", 0.5, 0, 0.5], ["O", "4e", 0.2421, 0, 0], ["O", "4f", 0.2506, 0.5, 0], ["O", "4g", 0, 0.248, 0], ["O", "4h", 0, 0.237, 0.5], ["O", "4i", 0, 0, 0.2365], ["O", "4j", 0.5, 0, 0.2295]], "relaxed_in": "r²SCAN", "before_relaxation": {"source": "a calculated one from the Alexandria database", "space_group": "Im-3m", "cell": {"a": 8.599}, "sites": [["K", "8c", 0.25, 0.25, 0.25], ["U", "2a", 0, 0, 0], ["Pu", "6b", 0, 0.5, 0.5], ["O", "12d", 0.25, 0, 0.5], ["O", "12e", 0.2435, 0, 0]]}}, "values": {"formation_energy_eV_per_atom": -2.9, "energy_above_hull_meV_per_atom": 39, "cohesive_energy_eV_per_atom": 5.53, "band_gap_eV": 0.44, "density_g_per_cm3": 6.92, "volume_Å3_per_atom": 15.82, "magnetic_order": "ferromagnetic", "kind_of_order_is_decided_in_this_method": true, "net_moment_μB_per_formula_unit": 10.0, "dimensions_of_bonding": 3, "is_polar": false, "nearest_neighbours_Å": {"Pu–O": 1.97, "U–O": 2.03, "K–O": 3.04}, "neighbours": {"K": "12 O at 3.04 Å [KO₁₂ cuboctahedron]", "U": "6 O (2 at 2.03, 2 at 2.08 and 2 at 2.13 Å) [UO₆ octahedron]", "Pu1": "6 O (2 at 1.97, 2 at 2.21 and 2 at 2.26 Å, the nearest two 180° apart) [PuO₆ octahedron, uneven bonds]", "Pu2": "6 O (2 at 2.04, 2 at 2.14 and 2 at 2.26 Å) [PuO₆ octahedron, uneven bonds]", "Pu3": "6 O (2 at 2.15, 2 at 2.16 and 2 at 2.32 Å) [PuO₆ octahedron]", "O1, O3 and O5": "1 U at 2.03 to 2.13 Å, 1 Pu at 2.16 to 2.26 Å and 4 K at 3.04 Å", "O2 and O4": "2 Pu at 2.04 to 2.26 Å (180° apart) and 4 K at 3.04 Å", "O6": "2 Pu at 1.97 and 2.32 Å (180° apart) and 4 K at 3.04 Å"}, "shortest_distances_of_other_pairs_Å": {"K–U": 3.72, "K–Pu": 3.72}, "lowest_mixture_of_other_formulas": [{"formula": "K2PuO4", "space_group": "I4/mmm", "share_of_atoms": 0.35, "formation_energy_eV_per_atom": -2.475, "structure_is_from": "the Materials Project"}, {"formula": "K2UO4", "space_group": "I4/mmm", "share_of_atoms": 0.35, "formation_energy_eV_per_atom": -2.853, "structure_is_from": "the Materials Project"}, {"formula": "PuO2", "space_group": "Fm-3m", "share_of_atoms": 0.3, "formation_energy_eV_per_atom": -3.581, "structure_is_from": "the Materials Project"}], "energy_above_that_mixture_meV_per_atom": 39}, "notes_on_the_results": {"notes": ["The crystal's relaxation began in space group Im-3m with 20 atoms in the primitive cell, and didn't keep that symmetry.", "Through its 6 O, U shares corners with 6 Pu. Through its 6 O, each Pu shares corners with 2 U and 4 Pu (Pu–O–Pu 180°). That count leaves out K.", "The gap depends on the magnetic order: on the k-points of the final runs in r²SCAN, an order with opposed spins at +14.4 meV per Pu has a gap about 0.3 eV wider than the given order's.", "The starting structure's symmetry leaves electrons in a partly filled degenerate level, so strains that split it were tried too, and led to this state.", "Spin–orbit coupling, which the search of orders leaves out, splits an f shell's levels by itself, so the real crystal may gain nothing by distorting.", "Whether the band gap is direct is left open, since the calculated cell is nearly 4 copies of a smaller one, whose bands it folds together. r²SCAN puts the filled 5f levels of plutonium too high and the empty ones too low, so the real gap may be much wider than r²SCAN's, as it was by 1.5 to 2 eV in our tests of three dioxides.", "Its bands and formation energy have no values with spin–orbit coupling, since the further runs for that didn't find the crystal's gap again, even without the coupling. In r²SCAN their gaps are 0.51 eV with it and 0.56 eV without it, on their own k-mesh."]}, "run_times": {"relaxation_and_ground_state": ["The learned potential PET-OMat, first guess at the structure, which DFT may not use (20 atoms): 8 s on 4 vCPUs (Intel Xeon).", "r²SCAN single point, 16 runs (20 atoms, spin-polarised): from 10 s (3×3×3 k-mesh) to 2.2 min (32 k-points, light settings) on 4 vCPUs (AMD EPYC), summing to 13 min.", "r²SCAN single point, 21 runs (spin-polarised): from 18 s (40 atoms, 16 k-points, light settings) to 2.9 min (20 atoms, 108 k-points) on 16 vCPUs, summing to 20 min.", "r²SCAN relaxation, 7 runs (spin-polarised): from 36 s (20 atoms, 5×5×5 k-mesh, 5 steps) to 18 min (40 atoms, 36 k-points, 14 steps) on 16 vCPUs, summing to 28 min.", "r²SCAN single point with band energies, 4 runs (20 atoms, spin-polarised): from 28 s (108 k-points, bands at 19 k-points) to 42 s (108 k-points, bands at 103 k-points) on 16 vCPUs (AMD EPYC), summing to 2.3 min.", "r²SCAN+SOC single point with band energies, 2 runs (20 atoms, 32 k-points): 1.8 min (bands at 15 k-points) and 5.2 min (with a search for the band edges over many further k-points) on 16 vCPUs (AMD EPYC).", "Together these used 16 vCPU-hours."]}}